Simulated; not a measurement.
{"formula": "CoN2F2", "space_group": "P-3m1", "property": "Bader charges", "method": {"name": "r²SCAN+rVV10, with Bader's analysis of the density", "program": "our DFT code", "known_error": "In our tests on over 100 crystals, our DFT code's and VASP's mean charges of an element differed by 0.01 e in the median, and by about 0.3 e at most, in perchlorates, where our DFT code's match a calculation with all the electrons."}, "notes": ["A Bader charge is not an oxidation state: in a salt it's usually smaller, and in an alloy it also counts how the atoms share the space.", "Our own script averages the atoms' charges, and gives any maximum of the density on a bond between two like atoms of a non-metal or metalloid to those atoms.", "The remaining notes are on the crystal's structure and ground state.", "Without a U, the gap in r²SCAN+rVV10 of a compound with moments on an open d shell can be several times too narrow.", "r²SCAN+rVV10 can choose the wrong magnetic order, or give one to a crystal that really has none."], "structure": {"cell": {"a": 3.197, "c": 7.674}, "sites": [["Co", "1a", 0, 0, 0], ["N", "2c", 0, 0, 0.4288], ["F", "2d", "1/3", "2/3", 0.1176]], "relaxed_in": "r²SCAN+rVV10", "starting_structure": "a calculated one from the Alexandria database"}, "values": {"mean_charges_e": {"Co": 1.52, "N": 0.0, "F": -0.76}, "mean_basin_volumes_Å3": {"Co": 9.7, "N": 15.6, "F": 13.5}}, "ground_state": {"method": "r²SCAN+rVV10", "program": "our DFT code", "energy_above_hull_meV_per_atom": 69, "magnetic_order": "antiferromagnetic"}, "notes_on_the_results": {"notes": ["The remaining notes are on the crystal's structure and ground state.", "The crystal's relaxation began in space group C2/m with 5 atoms in the primitive cell, and ended within 0.03 Å of the higher symmetry of space group P-3m1."]}, "run_times": {"this_property": ["Our DFT code, r²SCAN+rVV10 single point with Bader charges (20 atoms, 144 k-points, spin-polarised): 66 s on 16 vCPUs (AMD EPYC)."]}}